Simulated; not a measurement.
{"formula": "La2ONAt", "space_group": "C2/m", "property": "refractive index and optical absorption", "method": {"name": "r²SCAN+rVV10 by independent particles, moved to HSE06's gap, without excitons, local fields, phonons or spin–orbit coupling", "program": "dft", "known_error": "In our tests on 54 crystals with direct gaps over 1.2 eV, it missed the refractive index measured below the gap by 3% on average, while Abbe numbers were about a quarter too high, and absorption near the edge was often only half the measured."}, "notes": ["If p, d or f levels of At form a band edge, spin–orbit coupling mixes them, which can brighten a weak or forbidden transition, though not one that parity forbids, and can shrink the spread between polarisations. r²SCAN+rVV10 misplaces the f levels of La, so the transitions from or to them are unreliable.", "The onsets share the error of HSE06's gap. In our tests on 150 semiconductors to which it gave 1 to 4 eV, HSE06 missed the measured gap by 0.3 eV on average, and was up to about 1 eV too narrow in ionic ones.", "Coordinates of k are in the reciprocal axes of the conventional cell.", "The remaining notes are on the crystal's structure and ground state.", "Nearly all the compounds of At from which the hull is built are copies of like elements' compounds, so a missing competing phase is likelier than usual.", "Spin–orbit coupling, left out unless a result names it, is strong in At. In our r²SCAN tests it raised four astatides' formation energies by 0.2 eV per At atom, lowered KAtF₄'s by as much, and narrowed the astatides' gaps by up to 0.9 eV.", "The gap in r²SCAN+rVV10 is typically 20 to 30% too narrow, by our tests."], "caution": "Some of these results are doubtful; see the notes after them.", "structure": {"cell": {"a": 13.372, "b": 4.116, "c": 10.217, "beta": 118.44}, "sites": [["La", "4i", 0.0214, 0, 0.2781], ["La", "4i", 0.3482, 0, 0.9507], ["O", "4i", 0.1531, 0, 0.9344], ["N", "4i", 0.4659, 0, 0.8258], ["At", "4i", 0.3282, 0, 0.3752]], "relaxed_in": "r²SCAN+rVV10", "starting_structure": "a guess, made by putting other elements into another crystal's structure, with its cell estimated from like compounds, by learned potentials and a fit to DFT's volumes"}, "values": {"refractive_index_at_long_wavelengths": 2.34, "electronic_permittivity": 5.5, "refractive_index_at_589_nm": 2.46, "refractive_index_at_589_nm_by_polarisation": {"at 28° from c": 2.37, "at 56° from a": 2.45, "along b": 2.56}, "birefringence_at_long_wavelengths": 0.156, "birefringence_at_589_nm": 0.197, "abbe_number": 15, "onset_of_direct_absorption_at_1_per_μm_eV": 3.39, "onset_above_band_gap_eV": 0.42, "onset_of_direct_absorption_at_10_per_μm_eV": 3.92, "direct_absorption_at_589_nm_per_μm": 0, "efficiency_of_an_ideal_solar_cell_0.5_μm_thick_by_direct_absorption_percent": 1.7}, "ground_state": {"method": "r²SCAN+rVV10", "program": "dft", "energy_above_hull_meV_per_atom": 0, "magnetic_order": "none"}, "notes_on_the_results": {"notes": ["Every transition is moved up by 0.61 eV, which makes the least direct gap 3.25 eV, as in HSE06. The band gap in HSE06 is 2.98 eV, and without phonons nothing is absorbed between the two.", "The transition across r²SCAN+rVV10's least direct gap, at a point near k = (0, 0.5, 0), is forbidden or nearly so: its Kane energy 2|p|²/m is under 0.01 eV. The first transition at that point whose mean Kane energy is 1 eV or more lies 1.47 eV higher.", "Some polarisation reaches 1 per μm at 3.35 eV, and at 3.63 eV all of them do, a spread of 0.29 eV. The first polarisation lies along b and the last at 6° from c, 90° apart.", "Up to 10 eV, the mean ε₂, smoothed by 0.1 eV, has peaks of 8.1 at 5.5 eV and 8.0 at 6.4 eV.", "Sunlight (AM1.5G) offers 2.0 mA/cm² above the band gap of 2.98 eV, of which a film 500 nm thick on a mirror, with no reflection at its front, absorbs 0.7 by direct transitions. With only the radiative loss of a perfect absorber with that gap, a film's efficiency would be 1.7%.", "Spin–orbit coupling, which is left out, narrows the least direct gap by 0.25 eV, and may move the onsets by as much."]}, "run_times": {"this_property": ["HSE06 single point with band energies (10 atoms, 36 k-points, bands at 7 k-points): 26 s on 16 vCPUs (Intel Xeon).", "r²SCAN+rVV10 single point with independent-particle optics, 2 runs (10 atoms, 81 k-points): 72 s (1 k-point for the optics, 69 empty bands) and 18 min (94 empty bands, k·p interpolation between the k-points) on 4 vCPUs (Intel Xeon).", "Together these used 83 vCPU-minutes."]}}